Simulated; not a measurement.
{"formula": "Mg3IrIn3Ge2", "space_group": "P-62m", "property": "optical response and colour of a metal", "method": {"name": "r²SCAN", "program": "dft", "known_error": "In our tests on 21 metals, its reflectance near 633 nm missed the measured one by 4 percentage points in the median, but by 19 to 28 in copper, TiN and AuAl₂, and in an earlier test by 38 in VN."}, "notes": ["The spectrum is that of independent particles, without local fields or spin–orbit coupling. The free electrons' damping isn't calculated, but taken as 0.1 eV. The transitions between bands are smeared by 0.1 eV, and their lifetimes, which would smooth peaks and dips, are left out.", "A reflectance is a flat surface's at normal incidence, and the colour is that of its mirror reflection in daylight. They and ε are means over polarisations. The film is free-standing and has that mean ε, and the sunlight is AM1.5G. The sphere is far smaller than the wavelength, and a value for a range is a mean over photon energy.", "The lowest plasmon is taken as the first energy at which ε₁ rises through zero with an ε₂ under 2, or under 5 if that zero is sharp. The strongest peak of energy loss can lie far higher. Over 8 eV ε₁ often grazes zero, so the plasmon can be many eV wide, and another zero could have counted. Its energy hasn't been tested against measurement."], "structure": {"cell": {"a": 7.302, "c": 3.981}, "sites": [["Mg", "3f", 0.3811, 0, 0], ["Ir", "1a", 0, 0, 0], ["In", "3g", 0.7436, 0, 0.5], ["Ge", "2d", "1/3", "2/3", 0.5]], "relaxed_in": "r²SCAN", "starting_structure": "a calculated one from the Alexandria database"}, "values": {"unscreened_plasma_energy_of_free_electrons_eV": 4.87, "least_unscreened_plasma_energy_over_polarisations_eV": 4.19, "polarisation_of_plasmon_and_onset": "along c", "lowest_plasmon_eV": 13.93, "interband_onset_eV": null, "reflectance_percent": {"450 nm": 56, "550 nm": 55, "633 nm": 58, "650 nm": 57}, "permittivity_at_633_nm": {"ε1": 7.2, "ε2": 29}, "interband_ε2": {"0.5 eV": 6.1, "0.75 eV": 12, "1 eV": 14, "1.25 eV": 22, "1.5 eV": 27, "2 eV": 29, "3 eV": 22, "5 eV": 6.7}, "colour_CIELAB": {"L*": 80, "a*": 1, "b*": -1, "C*": 1}, "sunlight_absorbed_by_an_opaque_piece_percent": 43, "daylight_through_a_10_nm_film_percent": 16, "width_of_hyperbolic_range_eV": 0.0, "absorption_of_a_small_sphere_in_water_um2_per_um3": {"400 to 700 nm": 11, "700 to 1350 nm": 4.6}, "mean_interband_ε2_from_800_to_2500_nm": 17}, "ground_state": {"method": "r²SCAN", "program": "dft", "energy_above_hull_meV_per_atom": 77, "magnetic_order": "none"}, "notes_on_the_results": {"notes": ["The free electrons' plasma energy is 4.87 eV (4.2 across c and 6.0 along c). The plasmon is given for light polarised along c, where the crystal conducts best. That polarisation's ε₁ first rises through zero at 1.11 eV, but with an ε₂ of 11 that is too damped to count as a plasmon. The lowest zero that is sharp, or has little loss, is the plasmon at 13.93 eV.", "Up to 8 eV, the mean ε₂ of the transitions between bands has a local peak of 29 at 2.0 eV. For light polarised along c, the ε₂ of the transitions between bands is already over 1 at 0.3 eV, the lowest energy that is looked at, so no onset is given. A clear window, in which it stays under 1 just above the plasmon, is looked for only where the plasmon lies under 5 eV.", "At 633 nm, by axis, ε is 13 + 34i across c and −4.0 + 19i along c.", "Between 0.5 and 5 eV, a small sphere of it in water absorbs with its most prominent peak at 1.07 eV, where its cross-section for each volume is 5.9 μm² per μm³ and ε is −3.8 + 9.4i for the polarisation that absorbs most. By 5 eV that cross-section has risen further, to 60. The sphere's plasmon needs ε₁ near −3.5 and a small ε₂.", "From 1.44 eV to 2.49 eV, ε₁ is negative for one polarisation and positive for another, and that is the widest of several such stretches. But to count as hyperbolic it has to be larger in size than ε₂ in both, and no such range is 0.05 eV wide. Within that stretch it comes nearest at 2.00 eV, where ε is 11 + 35i across c and −4.1 + 18i along c."]}, "run_times": {"this_property": ["r²SCAN single point with independent-particle optics (9 atoms, 396 k-points, 116 bands, k·p interpolation between the k-points): 3.5 min on 4 vCPUs (Intel Xeon)."]}}